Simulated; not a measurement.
{"conductor": "PtAl (B20)", "space_group": "P2_13 (198)", "shape": "a free-standing (100) film with both faces ending in Al and Pt that, as cut, lies 0.92 Å above the next layer, of Al and Pt", "atoms_in_the_bare_cut's_repeat": "Al6Pt6", "cover_on_the_upper_face": "H", "nominal_thickness_nm_at_r²SCAN's_lattice": 0.73, "series": ["The (100) films of PtAl (B20) with both faces ending in Al and Pt that, as cut, lies 0.92 Å above the next layer, of Al and Pt, with H on the upper face", "Covers on the 0.73 nm (100) film of PtAl (B20) with both faces ending in Al and Pt that, as cut, lies 0.92 Å above the next layer, of Al and Pt"], "about": "The ballistic conductance counts the channels that are open along the current, with the atoms at rest. It's the most that this perfect periodic structure could pass, with ideal contacts, and isn't a resistivity: a real line conducts far less once it's longer than a mean free path, and roughness can scatter its surface's states most.", "method": "Plane-wave PAW DFT in VASP, in r²SCAN, PBEsol, RPBE and PBEsol+SOC, at 450 eV, with the datasets H, Al and Pt, about 13 Å of vacuum and no dipole correction. The structure is r²SCAN's, and in PBEsol and RPBE it's scaled evenly to that method's own bulk volume, without being relaxed again. PBEsol+SOC adds spin–orbit coupling to PBEsol's converged potential, without further self-consistency. The self-consistent run, which gives the work function, has a Gaussian smearing of 0.06 eV, and k-points that span 60 Å or more. In its fixed potential we took the bands and their slopes at 288 k-points in r²SCAN. Our own script then continued each level linearly across its cell of that mesh, found the chemical potential at 300 K, and averaged the number of open channels over the electrons' energies. The bulk's values are calculated likewise, along the same direction. The nominal thickness is that of a layer that holds the conductor's atoms at the bulk's mean volume for an atom. The adsorption energy is over the bare film and half of a molecule of H2, at 0 K and with no zero-point energy, so a negative one binds. 1 fΩ m² is 10⁻¹⁵ Ω m², and one quantum is 77.5 µS.", "structure_found_by": "It's a flat cut through the crystal. It keeps r²SCAN's bulk lattice along its plane, in the shortest repeat. PBEsol relaxed all its atoms, both as cut and from a shaken start with no symmetry. The shaken one ended no lower, to within 5 meV, so r²SCAN then relaxed the other. Longer repeats and other packings weren't searched, so it needn't be the lowest form, and a real film might reconstruct or break up. One H atom in each repeat was then set on the upper face at 6 places in turn, and the whole film was shaken and relaxed in PBEsol. Those ended up to 0.26 eV apart, and r²SCAN relaxed the lowest, in any symmetry that it nearly had and that cost it no energy. It did the same for the next that was over 0.02 eV higher, and this is the lower of the two. Other coverages, other orders and starts beneath the face weren't tried. The cover has one atom in each repeat of the bare film, or 4.2 per nm². It's perfectly ordered, so it changes the bands but scatters nothing. Its atoms lie 4.9 Å apart, in rows that are 4.9 Å apart and run at 0° to [010] and 90° to [001]. r²SCAN's relaxation has 0.1 eV of smearing, and k-points that span 40 Å or more. With those it also tried a start with parallel moments and one with mixed signs. No moment of 0.1 μB stayed that lowers the cell by 3 meV, so the final runs start with no spin.", "tests": "Our sums gave free electrons' exact conductance within 1% in one, two and three dimensions, but they can miscount at a node or a small gap, usually upwards, unless the mesh there is very fine. Several metals' bulk conductances are within about 1% of those that a second code, our DFT code, gave by another method, and CoSi's and CuAl2's within 3%. A finer mesh moved most tested bulks' by at most about 1%. In seven films, of Cu, Ru, Mo, NiAl, MoP, CoSi and NbAs, a cutoff of 600 eV, 5 Å more vacuum, denser k-points or a finer mesh for the bands moved r²SCAN's conductance by at most 1.1%, its excess energy by 0.4% and its work function by 0.03 eV (0.7%). ", "lab_check": "The conductance hasn't been checked against measurements. The work functions missed our check, on 24 clean faces of ten elements, in films of 1.5 nm or more, against Derry, Kern and Worth's recommended values (as arXiv:1902.07811 quotes them). On average r²SCAN's were 0.28 eV (5.9%) off, PBEsol's 0.20 eV (4.2%) and RPBE's 0.41 eV (8.7%), mostly too low, where our mark was 5%. Their changes between faces were 38 to 43% off, against a mark of 35%, though about 89% had the right sign.", "results": {"r²SCAN": {"ballistic_conductance_along": {"[010]": {"in_quanta_of_2e2_over_h_per_nm_of_width": 2.99, "per_area_of_the_cross_section_per_fOhm_m2": 0.316, "the_bulk's_per_fOhm_m2": 0.202, "over_the_bulk's": 1.56, "over_the_bare_film's": 0.68, "quanta_with_the_chemical_potential_shifted_by_eV": {"-0.2": 3.2, "-0.1": 2.89, "+0.1": 4.12, "+0.2": 4.54}, "conductivity_over_the_bulk's_if_all_states_had_one_lifetime": 1.38}, "[001]": {"in_quanta_of_2e2_over_h_per_nm_of_width": 3.14, "per_area_of_the_cross_section_per_fOhm_m2": 0.333, "the_bulk's_per_fOhm_m2": 0.202, "over_the_bulk's": 1.65, "over_the_bare_film's": 0.704, "quanta_with_the_chemical_potential_shifted_by_eV": {"-0.2": 5.08, "-0.1": 4.12, "+0.1": 3.59, "+0.2": 3.45}, "conductivity_over_the_bulk's_if_all_states_had_one_lifetime": 1.49}}, "density_of_states_at_the_chemical_potential_per_eV_and_atom_of_the_conductor": 0.269, "the_bulk's_density_of_states": 0.136, "mean_of_the_two_faces'_work_functions_eV": 4.79, "adsorption_energy_eV_per_atom": -0.29}, "PBEsol": {"lengths_scaled_by": 0.9981, "ballistic_conductance_along": {"[010]": {"in_quanta_of_2e2_over_h_per_nm_of_width": 3.09, "per_area_of_the_cross_section_per_fOhm_m2": 0.328, "the_bulk's_per_fOhm_m2": 0.209, "over_the_bulk's": 1.57, "over_the_bare_film's": 0.684, "quanta_with_the_chemical_potential_shifted_by_eV": {"-0.2": 3.25, "-0.1": 2.93, "+0.1": 4.24, "+0.2": 4.61}, "conductivity_over_the_bulk's_if_all_states_had_one_lifetime": 1.37}, "[001]": {"in_quanta_of_2e2_over_h_per_nm_of_width": 3.32, "per_area_of_the_cross_section_per_fOhm_m2": 0.353, "the_bulk's_per_fOhm_m2": 0.209, "over_the_bulk's": 1.69, "over_the_bare_film's": 0.722, "quanta_with_the_chemical_potential_shifted_by_eV": {"-0.2": 5.15, "-0.1": 4.29, "+0.1": 3.63, "+0.2": 3.41}, "conductivity_over_the_bulk's_if_all_states_had_one_lifetime": 1.54}}, "density_of_states_at_the_chemical_potential_per_eV_and_atom_of_the_conductor": 0.294, "the_bulk's_density_of_states": 0.149, "mean_of_the_two_faces'_work_functions_eV": 4.79, "adsorption_energy_eV_per_atom": -0.41}, "RPBE": {"lengths_scaled_by": 1.0133, "ballistic_conductance_along": {"[010]": {"in_quanta_of_2e2_over_h_per_nm_of_width": 3.29, "per_area_of_the_cross_section_per_fOhm_m2": 0.344, "the_bulk's_per_fOhm_m2": 0.232, "over_the_bulk's": 1.48, "over_the_bare_film's": 0.703, "quanta_with_the_chemical_potential_shifted_by_eV": {"-0.2": 3.26, "-0.1": 2.94, "+0.1": 4.33, "+0.2": 4.79}, "conductivity_over_the_bulk's_if_all_states_had_one_lifetime": 1.28}, "[001]": {"in_quanta_of_2e2_over_h_per_nm_of_width": 3.63, "per_area_of_the_cross_section_per_fOhm_m2": 0.379, "the_bulk's_per_fOhm_m2": 0.232, "over_the_bulk's": 1.63, "over_the_bare_film's": 0.791, "quanta_with_the_chemical_potential_shifted_by_eV": {"-0.2": 5.14, "-0.1": 4.41, "+0.1": 3.62, "+0.2": 3.42}, "conductivity_over_the_bulk's_if_all_states_had_one_lifetime": 1.52}}, "density_of_states_at_the_chemical_potential_per_eV_and_atom_of_the_conductor": 0.34, "the_bulk's_density_of_states": 0.185, "mean_of_the_two_faces'_work_functions_eV": 4.64, "adsorption_energy_eV_per_atom": -0.1}, "PBEsol+SOC": {"lengths_scaled_by": 0.9981, "ballistic_conductance_along": {"[010]": {"in_quanta_of_2e2_over_h_per_nm_of_width": 2.86, "per_area_of_the_cross_section_per_fOhm_m2": 0.303, "the_bulk's_per_fOhm_m2": 0.198, "over_the_bulk's": 1.54, "over_the_bare_film's": 0.698, "quanta_with_the_chemical_potential_shifted_by_eV": {"-0.2": 3.17, "-0.1": 2.76, "+0.1": 3.91, "+0.2": 4.38}, "conductivity_over_the_bulk's_if_all_states_had_one_lifetime": 1.44}, "[001]": {"in_quanta_of_2e2_over_h_per_nm_of_width": 2.95, "per_area_of_the_cross_section_per_fOhm_m2": 0.313, "the_bulk's_per_fOhm_m2": 0.198, "over_the_bulk's": 1.58, "over_the_bare_film's": 0.7, "quanta_with_the_chemical_potential_shifted_by_eV": {"-0.2": 4.95, "-0.1": 3.97, "+0.1": 3.49, "+0.2": 3.35}, "conductivity_over_the_bulk's_if_all_states_had_one_lifetime": 1.51}}, "density_of_states_at_the_chemical_potential_per_eV_and_atom_of_the_conductor": 0.285, "the_bulk's_density_of_states": 0.167}}, "agreement_on_the_conductance_per_area": {"[010]": {"range_across_methods_as_percent_of_their_mean": 13, "it_is": "above the bulk's in every method"}, "[001]": {"range_across_methods_as_percent_of_their_mean": 19, "it_is": "above the bulk's in every method"}}, "inside_the_film": {"about": "In r²SCAN. The shares of the conductance along [010] weigh each state by its projections on the atoms' spheres, which favour d orbitals.", "layers": 6, "spacings_of_the_top_layers_in_the_bulk_and_here_A": [[0.923, 0.778], [1.516, 1.619], [0.923, 0.831]], "the_cover": {"atoms_per_nm2": 4.2, "height_over_the_conductor's_highest_atom_A": 1.54, "bonds_within_1.25_times_its_shortest_A": {"Pt": [1.59]}, "percent_of_the_conductance": 0.7}, "percent_of_the_conductance_by_layer_from_the_top": [["AlPt", 14.6], ["AlPt", 18.1], ["AlPt", 14.6], ["AlPt", 15.2], ["AlPt", 19.1], ["AlPt", 17.8]]}, "structure_in_r²SCAN": {"repeat_A": [[4.8774, 0.0, 0.0], [0.0, 4.8774, 0.0]], "currents'_directions": {"[010]": [1.0, 0.0, 0.0], "[001]": [0.0, 1.0, 0.0]}, "atoms_A": [["Pt", 6.528, 4.101, 7.612], ["Al", 5.649, 6.582, 7.6], ["Al", 4.109, 4.078, 8.276], ["Pt", 8.087, 6.501, 8.393], ["Pt", 5.573, 5.639, 10.017], ["Al", 6.548, 8.053, 9.927], ["Al", 8.022, 5.638, 10.816], ["Pt", 4.105, 8.079, 10.789], ["Pt", 6.536, 4.109, 12.336], ["Al", 5.682, 6.568, 12.508], ["Al", 4.097, 4.257, 13.182], ["Pt", 8.163, 6.718, 13.217], ["H", 3.27, 1.438, 14.76]]}, "run_times": ["r²SCAN relaxation of a bulk crystal, in VASP, 2 runs (8 atoms): 48 to 188 s each on 16 vCPUs (AMD EPYC).", "r²SCAN bands of a bulk crystal, in VASP (8 atoms): 1,477 s on 32 vCPUs (AMD EPYC).", "PBEsol relaxation of a bulk crystal, in VASP, 2 runs (8 atoms): 23 to 57 s each on 16 vCPUs (AMD EPYC, Intel Xeon).", "PBEsol bands of a bulk crystal, in VASP (8 atoms): 867 s on 32 vCPUs (Intel Xeon).", "RPBE relaxation of a bulk crystal, in VASP, 2 runs (8 atoms): 16 to 48 s each on 16 vCPUs (Intel Xeon).", "RPBE bands of a bulk crystal, in VASP (8 atoms): 452 s on 32 vCPUs (AMD EPYC).", "PBEsol bands with spin–orbit coupling of a bulk crystal, in VASP (8 atoms): 1,218 s on 32 vCPUs (Intel Xeon).", "PBEsol relaxation of a film, in VASP, 10 runs (12 to 13 atoms): 145 to 1,532 s each on 16 vCPUs (AMD EPYC).", "r²SCAN relaxation of a film, in VASP, 3 runs (12 to 13 atoms): 911 to 3,265 s each on 16 vCPUs (AMD EPYC, Intel Xeon).", "r²SCAN single point of a film, in VASP, 7 runs (12 to 13 atoms): 246 to 1,657 s each on 16 vCPUs (AMD EPYC, Intel Xeon).", "r²SCAN bands of a film, in VASP, 2 runs (12 to 13 atoms): 837 to 1,900 s each on 16 vCPUs (AMD EPYC, Intel Xeon).", "r²SCAN single point of a bulk crystal, in VASP (8 atoms): 227 s on 16 vCPUs (AMD EPYC).", "PBEsol bands of a film, in VASP, 2 runs (12 to 13 atoms): 658 to 1,373 s each on 16 vCPUs (AMD EPYC).", "PBEsol single point of a bulk crystal, in VASP (8 atoms): 63 s on 16 vCPUs (Intel Xeon).", "RPBE bands of a film, in VASP, 2 runs (12 to 13 atoms): 471 to 1,373 s each on 16 vCPUs (AMD EPYC, Intel Xeon).", "RPBE single point of a bulk crystal, in VASP (8 atoms): 135 s on 16 vCPUs (Intel Xeon).", "PBEsol bands with spin–orbit coupling of a film, in VASP, 2 runs (12 to 13 atoms): 2,704 to 4,070 s each on 16 vCPUs (AMD EPYC, Intel Xeon).", "PBEsol relaxation of a film, in VASP, which ended unfinished (13 atoms): 2,364 s on 16 vCPUs (Intel Xeon).", "r²SCAN relaxation of a molecule, in VASP, 2 runs (2 atoms): 26 to 31 s each on 16 vCPUs (AMD EPYC).", "r²SCAN single point of a molecule, in VASP (2 atoms): 12 s on 16 vCPUs (AMD EPYC).", "PBEsol single point of a film, in VASP (12 atoms): 157 s on 16 vCPUs (AMD EPYC).", "PBEsol relaxation of a molecule, in VASP, 2 runs (2 atoms): 6 to 11 s each on 16 vCPUs (AMD EPYC, Intel Xeon).", "PBEsol single point of a molecule, in VASP (2 atoms): 7 s on 16 vCPUs (AMD EPYC).", "RPBE single point of a film, in VASP (12 atoms): 211 s on 16 vCPUs (Intel Xeon).", "RPBE relaxation of a molecule, in VASP, 2 runs (2 atoms): 6 to 25 s each on 16 vCPUs (AMD EPYC).", "RPBE single point of a molecule, in VASP (2 atoms): 8 s on 16 vCPUs (AMD EPYC)."]}